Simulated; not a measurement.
{"formula": "Gd3ONS2", "space_group": "C2/m", "property": "orbital make-up of the electronic states", "method": {"name": "r²SCAN, with Löwdin's projections of the states", "program": "our DFT code", "known_error": "In our tests on 61 crystals, our DFT code and VASP agreed within 0.05 eV on a centre and 1 point on a share nine times in ten, but another choice of orbitals often changes a share by 10 to 60% of itself, and typically moves a centre by 0.1 eV, or by 0.3 for an early metal's d and 0.7 for a metal's p."}, "notes": ["Our DFT code projects the states on free atoms' orbitals, made orthogonal by Löwdin's method, and our own script averages over energy, so counts and shares are approximate.", "A shell's centre is the mean energy of the middle 80% of its filled states, over all its element's atoms, and its marks are the means around their 10% and 90% points. Its count includes its share of the bonds, so a formally empty shell has one too.", "What a shell has below the lowest energy that is counted, as in the 2s bands of N, O and F, is left out, so its count can be short.", "r²SCAN puts Gd's filled 4f states about 3 eV too high, and its empty ones too low.", "Energies are from the valence-band top, and states are counted down to −12 eV. A shell may have gaps between its marks, so its centre is a mean and needn't be a level. Weight in a distant band can pull a mark far out, and the centre too.", "The shares of the highest filled and the lowest empty state are means over any states that are degenerate with them. Those within 0.3 eV can differ, since a flatter band nearby can outweigh that state.", "The rest of the states lies in shells that aren't named, such as most elements' outer s, or in no orbital, as between the atoms. Most metals' empty p shells aren't projected on, so their neighbours' counts and shares take in part of that weight.", "The d shell of Gd is wide enough to take in part of the neighbours' states, so its weight in the filled states can be too high.", "These states are calculated without spin–orbit coupling, which would split Gd 4f.", "The remaining notes are on the crystal's structure and ground state.", "The gap in r²SCAN is typically 20 to 30% too narrow, by our tests.", "r²SCAN can choose the wrong magnetic order, or give one to a crystal that really has none."], "caution": "The crystal's structure or ground state is in some doubt; see the notes after the results.", "structure": {"cell": {"a": 15.258, "b": 3.878, "c": 9.627, "beta": 99.11}, "sites": [["Gd", "4i", 0.0504, 0, 0.2655], ["Gd", "4i", 0.1982, 0, 0.6714], ["Gd", "4i", 0.3878, 0, 0.0533], ["O", "4i", 0.4619, 0, 0.8599], ["N", "4i", 0.097, 0, 0.8068], ["S", "4i", 0.2138, 0, 0.1527], ["S", "4i", 0.3662, 0, 0.5278]], "relaxed_in": "r²SCAN", "starting_structure": "a calculated one, made by putting other elements into a structure from the Materials Project or the Crystallography Open Database and relaxing it with the learned potential PET-OMat"}, "values": {"filled_shells": {"Gd 5d": {"electrons_per_atom": 1.6, "centre_eV": -2.83, "lower_mark_eV": -10.1, "upper_mark_eV": -0.7}, "Gd 4f": {"electrons_per_atom": 7.1, "centre_eV": -3.31, "lower_mark_eV": -3.6, "upper_mark_eV": -2.8}, "O 2p": {"electrons_per_atom": 4.8, "centre_eV": -2.79, "lower_mark_eV": -3.8, "upper_mark_eV": -1.2}, "N 2p": {"electrons_per_atom": 4.0, "centre_eV": -0.88, "lower_mark_eV": -2.5, "upper_mark_eV": -0.3}, "S 3p": {"electrons_per_atom": 4.8, "centre_eV": -1.97, "lower_mark_eV": -3.3, "upper_mark_eV": -0.7}}, "shares_within_0.3_eV_of_the_valence_band_top_percent": {"N 2p": 49, "S 3p": 25, "Gd 5d": 10, "O 2p": 7, "Gd 4f": 5, "the rest": 4}, "shares_within_0.3_eV_of_the_conduction_band_bottom_percent": {"Gd 5d": 72, "Gd 4f": 11, "S 3p": 7, "O 2p": 2, "N 2p": 1, "the rest": 7}, "shares_of_the_highest_filled_state_percent": {"N 2p": 43, "S 3p": 27, "O 2p": 13, "Gd 5d": 8, "Gd 4f": 6, "the rest": 3}, "shares_of_the_lowest_empty_state_percent": {"Gd 5d": 73, "Gd 4f": 9, "S 3p": 6, "N 2p": 3, "O 2p": 1, "the rest": 8}}, "ground_state": {"method": "r²SCAN", "program": "our DFT code", "energy_above_hull_meV_per_atom": 5, "magnetic_order": "antiferromagnetic", "kind_of_order_is_decided_in_this_method": false}, "notes_on_the_results": {"notes": ["The remaining notes are on the crystal's structure and ground state.", "The magnetic order is undecided, since the lowest states are too close to rank with confidence."]}, "run_times": {"this_property": ["Our DFT code, r²SCAN single point with density of states (28 atoms, 147 k-points, 675-point k-mesh for the density of states, spin-polarised): 5.3 min on 16 vCPUs (Intel Xeon)."]}}